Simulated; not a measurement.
{"formula": "La5Rh2Ge5", "space_group": "C2/m", "property": "optical response and colour of a metal", "method": {"name": "r²SCAN", "program": "dft", "known_error": "In our tests on 21 metals, its reflectance near 633 nm missed the measured one by 4 percentage points in the median, but by 19 to 28 in copper, TiN and AuAl₂, and in an earlier test by 38 in VN."}, "notes": ["The spectrum is that of independent particles, without local fields or spin–orbit coupling. The free electrons' damping isn't calculated, but taken as 0.1 eV. The transitions between bands are smeared by 0.1 eV, and their lifetimes, which would smooth peaks and dips, are left out.", "A reflectance is a flat surface's at normal incidence, and the colour is that of its mirror reflection in daylight. They and ε are means over polarisations. The film is free-standing and has that mean ε, and the sunlight is AM1.5G. The sphere is far smaller than the wavelength, and a value for a range is a mean over photon energy.", "r²SCAN misplaces the f levels of La, so the transitions from or to them are unreliable.", "The lowest plasmon is taken as the first energy at which ε₁ rises through zero with an ε₂ under 2, or under 5 if that zero is sharp. The strongest peak of energy loss can lie far higher. Over 8 eV ε₁ often grazes zero, so the plasmon can be many eV wide, and another zero could have counted. Its energy hasn't been tested against measurement."], "values": {"unscreened_plasma_energy_of_free_electrons_eV": 2.3, "least_unscreened_plasma_energy_over_polarisations_eV": 1.67, "polarisation_of_plasmon_and_onset": "in the direction in which the crystal conducts best", "lowest_plasmon_eV": 13.71, "interband_onset_eV": null, "reflectance_percent": {"450 nm": 47, "550 nm": 46, "633 nm": 45, "650 nm": 46}, "permittivity_at_633_nm": {"ε1": 3.1, "ε2": 15}, "interband_ε2": {"0.5 eV": 58, "0.75 eV": 42, "1 eV": 38, "1.25 eV": 26, "1.5 eV": 19, "2 eV": 15, "3 eV": 14, "5 eV": 8.3}, "colour_CIELAB": {"L*": 73, "a*": 0, "b*": -1, "C*": 1}, "sunlight_absorbed_by_an_opaque_piece_percent": 47, "daylight_through_a_10_nm_film_percent": 29, "width_of_hyperbolic_range_eV": 0.0, "absorption_of_a_small_sphere_in_water_um2_per_um3": {"400 to 700 nm": 16, "700 to 1350 nm": 6.5}, "mean_interband_ε2_from_800_to_2500_nm": 35}, "structure": {"cell": {"a": 15.634, "b": 4.305, "c": 11.366, "beta": 128.65}, "sites": [["La", "2a", 0, 0, 0], ["La", "4i", 0.299, 0, 0.4111], ["La", "4i", 0.376, 0, 0.1878], ["Rh", "4i", 0.3872, 0, 0.7314], ["Ge", "2c", 0, 0, 0.5], ["Ge", "4i", 0.0571, 0, 0.3209], ["Ge", "4i", 0.302, 0, 0.8603]], "relaxed_in": "r²SCAN", "starting_structure": "a calculated one from the Alexandria database"}, "ground_state": {"method": "r²SCAN", "program": "dft", "energy_above_hull_meV_per_atom": 97, "magnetic_order": "none"}, "notes_on_the_results": {"notes": ["The free electrons' plasma energy is 2.30 eV (2.9 along b, 2.2 at 58° from c and 1.7 at 19° from a). The plasmon is given for light polarised in the direction in which the crystal conducts best. That polarisation's ε₁ first rises through zero at 1.50 eV, but with an ε₂ of 16 that is too damped to count as a plasmon. The lowest zero that is sharp, or has little loss, is the plasmon at 13.71 eV.", "For light polarised in the direction in which the crystal conducts best, the ε₂ of the transitions between bands is already over 1 at 0.3 eV, the lowest energy that is looked at, so no onset is given. A clear window, in which it stays under 1 just above the plasmon, is looked for only where the plasmon lies under 5 eV.", "At 633 nm, depending on the polarisation, the reflectance runs from 43 to 49%, a contrast of 7 points by the unrounded values.", "The absorption of a small sphere of it in water has no strong, clear peak between 0.5 and 5 eV, but rises to 58 μm² per μm³ by 5 eV. The sphere's plasmon needs ε₁ near −3.5 and a small ε₂.", "From 2.92 eV to 5.15 eV, ε₁ is negative for one polarisation and positive for another, and that is the widest of several such stretches. But to count as hyperbolic it has to be larger in size than ε₂ in both, and no such range is 0.05 eV wide. Within that stretch it comes nearest at 4.04 eV, where ε is −3.8 + 11i at 20° from c and 1.4 + 8.2i at 58° from a."]}, "run_times": {"this_property": ["r²SCAN single point with independent-particle optics (12 atoms, 240 k-points, 234 bands, k·p interpolation between the k-points): 3.2 min on 16 vCPUs (Intel Xeon)."]}}